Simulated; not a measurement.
{"formula": "NbFe6P4", "space_group": "P-6m2", "property": "relaxed structure and formation energy", "method": {"name": "r²SCAN", "program": "dft", "known_error": "On magnetic metals in our tests, it missed measured formation enthalpies by 0.08 eV per atom and volumes by 2% on average. Its competing phases and elements may have used any of our builds. Put on one zero, their energies agreed within 0.13 meV per atom in nine of ten, but about one magnetic run in fifty ended in another state."}, "notes": ["A learned potential took the relaxation's first steps, and DFT finished it. No distortion of lower symmetry was looked for, except any that an order of spins or orbitals brings, so the crystal may be unstable against one.", "The hull is built from a list of measured and predicted phases of these elements, in the same method. Most of those were relaxed by a learned potential and then loosely by DFT, which in a few left the potential's cell as it was.", "In our tests the cohesive energies of 22 transition metals missed by 0.4 eV per atom on average, and a compound carries its elements' errors in proportion.", "A label such as Fe1 counts that element's sites, in the structure's order.", "The formation energy is relative to bcc Nb, ferromagnetic bcc Fe and black P (measured enthalpies usually start from red P or else from white P, which lies higher).", "Our list of phases has no other structure of this formula, so none was compared.", "r²SCAN puts the magnetic metals Cr, Fe and Co too low in energy beside many of their compounds, so one that has been made can seem unstable, most of all where that element is among its competing phases. In our tests, the formation energies of CoSb, Co₂P, Zr₂Co, HfCo₂, FeGe, FeSi and Cr₃Si lay about 0.1 to 0.2 eV per atom above measured ones, but those of Pt's alloys with Cr or Fe (CrPt₃, FePt, FePt₃ and Fe₃Pt) lay about as far below.", "r²SCAN can give a metal moments that are too large, or that the real one lacks, and can choose the wrong order."], "caution": "Some of these results are doubtful; see the notes after them.", "structure": {"cell": {"a": 6.541, "c": 3.483}, "sites": [["Nb", "1a", 0, 0, 0], ["Fe", "3j", 0.5406, 0.4594, 0], ["Fe", "3k", 0.1998, 0.8002, 0.5], ["P", "1c", "1/3", "2/3", 0], ["P", "3k", 0.8187, 0.1813, 0.5]], "relaxed_in": "r²SCAN", "before_relaxation": {"source": "a guess, made by putting other elements into another crystal's structure, and relaxing or resizing it with learned potentials", "space_group": "P-6m2", "cell": {"a": 6.501, "c": 3.468}, "sites": [["Nb", "1a", 0, 0, 0], ["Fe", "3j", 0.5413, 0.4587, 0], ["Fe", "3k", 0.2004, 0.7996, 0.5], ["P", "1c", "1/3", "2/3", 0], ["P", "3k", 0.8184, 0.1816, 0.5]]}}, "values": {"formation_energy_eV_per_atom": -0.404, "energy_above_hull_meV_per_atom": 71, "cohesive_energy_eV_per_atom": 4.76, "band_gap_eV": 0.0, "states_at_fermi_level_per_eV_per_atom": 0.25, "unenhanced_sommerfeld_coefficient_mJ_per_K2_per_mol_of_atoms": 0.6, "density_g_per_cm3": 7.1, "volume_Å3_per_atom": 11.73, "magnetic_order": "antiferromagnetic", "kind_of_order_is_decided_in_this_method": true, "net_moment_μB_per_formula_unit": 0.0, "dimensions_of_bonding": 3, "is_polar": false, "nearest_neighbours_Å": {"Fe–P": 2.17, "Nb–P": 2.69}, "neighbours": {"Nb": "6 P at 2.69 Å, 6 Fe at 2.86 Å and 2 Nb at 3.48 Å [NbP₆ trigonal prism; 6 more Fe at 3.30 Å]", "Fe1": "5 P (1 at 2.35 and 4 at 2.36 Å) and 6 Fe (2 at 2.47 and 4 at 2.70 Å)", "Fe2": "4 P (2 at 2.17 and 2 at 2.31 Å), 6 Fe (2 at 2.62 and 4 at 2.70 Å) and 2 Nb at 2.86 Å [FeP₄ tetrahedron, angles 98 to 112°]", "P1": "9 Fe (6 at 2.31 and 3 at 2.35 Å)", "P2": "6 Fe (2 at 2.17 and 4 at 2.36 Å) and 2 Nb at 2.69 Å"}, "lowest_mixture_of_other_formulas": [{"formula": "FeP", "space_group": "Pnma", "share_of_atoms": 0.364, "formation_energy_eV_per_atom": -0.45, "structure_is_from": "the Materials Project"}, {"formula": "Fe3P", "space_group": "I-4", "share_of_atoms": 0.364, "formation_energy_eV_per_atom": -0.264, "structure_is_from": "the Materials Project"}, {"formula": "NbFeP", "space_group": "Pnma", "share_of_atoms": 0.273, "formation_energy_eV_per_atom": -0.787, "structure_is_from": "the Materials Project"}], "energy_above_that_mixture_meV_per_atom": 71}, "notes_on_the_results": {"notes": ["The states at the Fermi level are averaged over about 0.1 eV. Its bands overlap so little that this average may be what gives it most of them, so they and the Sommerfeld coefficient are only rough.", "Through its 6 P, Nb shares faces with 2 Nb, edges with 12 Fe, and corners with 12 Fe. Through its 5 P, Fe1 shares edges with 2 Nb and 8 Fe, and corners with 4 Nb and 12 Fe (Fe–P–Fe 120 to 131°). Through its 4 P, Fe2 shares edges with 2 Nb and 6 Fe, and corners with 14 Fe (Fe–P–Fe 98 to 142°).", "The relaxed crystal is itself among the listed phases, one built by analogy with a form of LiFe₆P₄.", "In its magnetic order, a distortion shifts atoms by up to 0.02 Å, which is averaged out in the structure that is given.", "It has no gap, as the valence and conduction bands overlap, by at least 0.09 eV."]}, "run_times": {"relaxation_and_ground_state": ["The learned potential PET-OMat, first guess at the structure, which DFT may not use (11 atoms): 10 s on 4 vCPUs (AMD EPYC).", "r²SCAN single point (11 atoms, 112 k-points, spin-polarised): 3.1 min on 4 vCPUs (AMD EPYC).", "r²SCAN relaxation, 7 runs: from 12 s (11 atoms, 396 k-points, 6 steps) to 57 s (11 atoms, 396 k-points, spin-polarised, 11 steps) on 16 vCPUs (AMD EPYC), summing to 3.5 min.", "r²SCAN single point, 8 runs (11 atoms, light settings): from 10 s (396 k-points) to 25 s (432 k-points, spin-polarised) on 4 vCPUs (AMD EPYC), summing to 2.6 min.", "r²SCAN single point, 20 runs (spin-polarised): from 13 s (11 atoms, 396 k-points, light settings) to 67 s (22 atoms, 512 k-points) on 16 vCPUs (AMD EPYC), summing to 8.4 min.", "r²SCAN single point with band energies, 3 runs (22 atoms, 512 k-points, spin-polarised): from 66 s (bands at 28 k-points) to 2.5 min (bands at 242 k-points) on 16 vCPUs (AMD EPYC), summing to 4.8 min.", "Together these used 4.8 vCPU-hours."]}}